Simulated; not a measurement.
{"formula": "La2Ru4IrB4", "space_group": "Fmmm", "property": "Bader charges", "method": {"name": "r²SCAN, with Bader's analysis of the density", "program": "our DFT code", "known_error": "In our tests on over 100 crystals, our DFT code's and VASP's mean charges of an element differed by 0.01 e in the median, and by about 0.3 e at most, in perchlorates, where our DFT code's match a calculation with all the electrons."}, "notes": ["Sites are numbered by element in the order of the structure's list, and are given only where an element's atoms differ by 0.05 e or more.", "A Bader charge is not an oxidation state: in a salt it's usually smaller, and in an alloy it also counts how the atoms share the space.", "Our own script averages the atoms' charges, and gives any maximum of the density on a bond between two like atoms of a non-metal or metalloid to those atoms.", "Electrons between the atoms, as in an electride, count as an atom's unless the density has a maximum there.", "The values leave out spin–orbit coupling."], "values": {"mean_charges_e": {"La": 1.54, "Ru": -0.31, "Ir": -0.8, "B": -0.26}, "charges_of_unlike_sites_e": {"Ru1": -0.21, "Ru2": -0.42}, "mean_basin_volumes_Å3": {"La": 19.5, "Ru": 16.0, "Ir": 19.7, "B": 8.9}}, "structure": {"cell": {"a": 5.595, "b": 9.771, "c": 11.56}, "sites": [["La", "8i", 0, 0, 0.3596], ["Ru", "8e", 0.25, 0.25, 0], ["Ru", "8f", 0.25, 0.25, 0.25], ["Ir", "4a", 0, 0, 0], ["B", "16m", 0, 0.1696, 0.1289]], "relaxed_in": "r²SCAN", "starting_structure": "a calculated one from the Open Quantum Materials Database"}, "ground_state": {"method": "r²SCAN", "program": "our DFT code", "energy_above_hull_meV_per_atom": 17, "magnetic_order": "none"}, "run_times": {"this_property": ["Our DFT code, r²SCAN single point with Bader charges (11 atoms, 640 k-points): 10 s on 16 vCPUs (AMD EPYC)."]}}